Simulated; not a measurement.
{"formula": "V3Ru", "space_group": "Cmcm", "property": "electric field gradients and quadrupole couplings", "method": {"name": "r²SCAN", "program": "dft", "known_error": "In our tests on 74 crystals, 83 quadrupole couplings of various elements lay typically 10% from the measured ones, and within 25% four times in five, though small ones can be far off."}, "notes": ["The gradients are for atoms at rest. Vzz is the tensor's principal value of largest size. A coupling is the size of eQVzz/h, for the isotope's tabulated quadrupole moment Q (Stone, IAEA, INDC(NDS)-0833, 2021). A site's number counts its element's sites in the structure's order."], "caution": "Some of these results are doubtful; see the notes after them.", "values": {"sites": {"V1": {"Vzz_1e21_V_per_m2": 0.97, "asymmetry": 0.3, "Vzz_axis": "along a", "isotope": "51V", "quadrupole_coupling_size_MHz": 1.22, "highest_NQR_line_MHz": 0.258}, "V2": {"Vzz_1e21_V_per_m2": -0.13, "asymmetry": 0.48, "Vzz_axis": "along c", "isotope": "51V", "quadrupole_coupling_size_MHz": 0.168, "highest_NQR_line_MHz": 0.035}, "Ru": {"Vzz_1e21_V_per_m2": -2.7, "asymmetry": 0.18, "isotope": "101Ru", "quadrupole_coupling_size_MHz": 30.0, "highest_NQR_line_MHz": 8.94}}}, "structure": {"cell": {"a": 5.965, "b": 8.395, "c": 4.204}, "sites": [["V", "4c", 0, 0.1216, 0.25], ["V", "8g", 0.2463, 0.8753, 0.25], ["Ru", "4c", 0, 0.6266, 0.25]], "relaxed_in": "r²SCAN", "starting_structure": "a calculated one from the Open Quantum Materials Database"}, "ground_state": {"method": "r²SCAN", "program": "dft", "energy_above_hull_meV_per_atom": 0, "magnetic_order": "none"}, "notes_on_the_results": {"notes": ["At V2, a coarser mesh of k-points changes the gradient by 11%.", "By Löwdin's projections, V1's d orbitals hold 4.04 electrons, and dxy + dx²−y² − (dxz + dyz)/2 − dz² is −0.01, with z along the axis of Vzz; V2's d orbitals hold 3.93 electrons, and dxy + dx²−y² − (dxz + dyz)/2 − dz² is 0.00, with z along the axis of Vzz. These counts move charge from anions to cations, so they compare only between sites with like neighbours, and to about 0.03 electron. A positive imbalance makes Vzz more positive, but uneven p orbitals, which aren't counted, often outweigh it.", "At Ru, a coarser mesh of k-points may change the gradient by up to a quarter, or by 0.04 × 10²¹ V/m² where it is small."]}, "run_times": {"this_property": ["r²SCAN single point with electric field gradients, 2 runs (8 atoms): 8 s (1,936 k-points) and 21 s (3,920 k-points) on 16 vCPUs (AMD EPYC).", "r²SCAN single point (8 atoms, 900 k-points): 26 s on 4 vCPUs (AMD EPYC).", "Together these used 9.5 vCPU-minutes."]}}